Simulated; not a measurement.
{"material": "amorphous Si₅₂La₂₅Zr₂₃ oxide", "nominal_atomic_percent": {"La": 8.7, "O": 65.22, "Si": 18.09, "Zr": 8.0}, "how_its_cells_were_made": "The learned potential PET-MAD-S 1.6 cooled 6 melts of about 100 atoms (starting temperature 4100 to 4300 K) at 90 to 94 K/ps, with its pressure corrected to DFT's, to 45% of their starting temperature, and then to 300 K in a few ps. VASP, in r²SCAN+rVV10 without spin, then relaxed each glass's atoms and volume at 0 K. Springs kept the hot anions from pairing. So fast a quench leaves more disorder than a real glass has, and the composition may really crystallise or unmix.", "cell": "Number 5 of 6. One cell's values scatter about the glass's.", "atoms_in_the_cell": {"La": 10, "O": 67, "Si": 18, "Zr": 8}, "structure": {"method": "A learned potential's quench, last relaxed in r²SCAN+rVV10 by our DFT code.", "cubic_cell_side_angstrom": 11.226, "positions_angstrom": {"La": [[8.36, 2.76, 10.71], [0.27, 1.09, 1.63], [4.5, 3.93, 10.6], [8.07, 1.58, 4.48], [3.74, 8.89, 2.39], [8.75, 5.66, 4.72], [7.01, 8.98, 5.86], [10.92, 7.56, 7.89], [5.56, 0.65, 1.1], [0.31, 2.68, 8.96]], "O": [[5.94, 5.58, 0.91], [0.7, 3.32, 6.51], [10.56, 7.41, 0.63], [7.18, 0.63, 10.39], [3.32, 10.35, 9.84], [5.73, 2.73, 4.1], [7.85, 10.97, 7.86], [4.14, 3.92, 1.92], [8.14, 3.55, 3.02], [3.2, 3.66, 4.69], [1.0, 0.46, 4.92], [3.89, 1.63, 10.76], [0.68, 9.2, 5.75], [6.9, 5.47, 9.71], [3.71, 6.39, 3.34], [5.01, 10.91, 3.25], [8.53, 5.35, 0.49], [1.82, 5.65, 6.98], [7.88, 10.16, 4.06], [7.15, 2.2, 6.91], [9.48, 0.25, 5.77], [7.74, 0.6, 2.05], [4.61, 6.26, 5.86], [4.16, 8.37, 7.48], [10.17, 3.22, 1.23], [8.99, 3.43, 5.69], [4.09, 5.78, 8.35], [9.55, 9.31, 6.93], [7.6, 4.86, 7.22], [5.21, 10.57, 5.95], [4.76, 2.98, 6.66], [11.13, 10.02, 0.8], [10.97, 8.58, 3.08], [10.12, 5.18, 2.85], [6.37, 2.9, 0.82], [10.55, 0.31, 8.2], [10.49, 2.51, 3.71], [0.76, 9.13, 9.37], [3.68, 1.26, 4.98], [6.0, 3.1, 9.09], [2.98, 10.01, 4.59], [1.05, 4.76, 4.45], [7.09, 7.68, 11.03], [10.83, 4.48, 10.14], [5.46, 9.5, 0.78], [2.46, 10.8, 7.03], [9.96, 11.06, 3.13], [8.81, 9.2, 1.68], [5.48, 8.13, 4.23], [1.41, 5.16, 1.29], [6.37, 7.05, 7.62], [1.35, 0.8, 10.4], [8.93, 9.86, 9.89], [1.73, 2.65, 2.75], [2.42, 3.99, 9.14], [10.16, 1.24, 10.79], [6.27, 5.61, 3.91], [10.61, 5.78, 6.26], [8.86, 6.85, 8.47], [8.89, 7.9, 4.93], [5.12, 0.83, 8.13], [2.27, 8.14, 0.88], [1.78, 6.62, 9.32], [9.17, 3.01, 8.43], [2.88, 11.08, 1.15], [4.48, 7.8, 10.26], [6.23, 9.59, 9.4]], "Si": [[5.79, 8.61, 10.7], [4.44, 2.73, 5.1], [0.71, 4.9, 6.02], [2.49, 5.44, 8.46], [7.56, 10.61, 9.46], [9.41, 10.9, 7.27], [7.51, 6.06, 8.32], [8.5, 10.52, 2.57], [2.85, 0.38, 10.85], [10.42, 8.73, 1.55], [8.31, 3.37, 7.14], [4.75, 6.87, 7.35], [5.73, 2.26, 7.76], [5.01, 6.59, 4.32], [7.19, 6.08, 0.01], [1.73, 10.42, 5.63], [4.31, 11.01, 4.67], [9.77, 3.61, 2.73]], "Zr": [[10.14, 9.5, 4.69], [2.46, 8.31, 10.26], [2.49, 4.69, 2.82], [4.17, 10.38, 7.92], [10.76, 10.63, 10.09], [6.08, 4.11, 2.41], [10.72, 5.4, 0.64], [1.28, 2.45, 4.65]]}}, "density": {"method": "The volume that VASP's r²SCAN+rVV10 gave after the learned potential's quench.", "known_error": "It was 4% from the measured density (root mean square) in 45 oxide glasses and dense films.", "g_per_cm3": 4.34}, "thermal_conductivity": {"method": "Calculated by the harmonic theory of Allen and Feldman, in r²SCAN+rVV10 without spin, by our plane-wave PAW DFT code. That relaxed the cell's atoms again at its volume, to 0.003 eV/Å, and found its force constants by perturbation theory, at 500 eV and Γ. They were interpolated to 4×4×4 wavevectors, with the long-ranged forces of the Born charges. A mode's diffusivity sums its couplings to the others by the heat flux, and we gave that sum's delta function a Gaussian's standard deviation of 1.2 meV, which is four spacings of the lower half of the modes. The modes have Bose–Einstein statistics, and the structure is frozen at every temperature. Anharmonicity, the long free paths of sound waves, any electrons' heat and a film's interfaces are left out.", "known_error": "It usually reads low, and it failed its check on films. For about 55 bulk oxide glasses at room temperature, it gave a median 0.8 of the measured value, and 0.65 to 1.1 for eight in ten. About a quarter of those were measured as diffusivities, which we multiplied by our own heat capacities. For 19 oxide and nitride films the median was 0.8 too, but that range was 0.5 to 1.6, and it predicted the changes between one laboratory's films no better than assuming none. In–Zn and In–Ga–Zn oxides read 0.45 to 0.75, and no oxide of Hf or Zr could be checked. Other temperatures are nearly unchecked, and the cold values can be much lower still, as Si₃N₄'s was at 100 K.", "at_300_k_w_per_m_k": 0.683, "along_x_y_and_z_at_300_k_w_per_m_k": [0.705, 0.649, 0.695], "by_temperature_w_per_m_k": {"100 K": 0.368, "150 K": 0.492, "200 K": 0.577, "250 K": 0.638, "300 K": 0.683, "400 K": 0.744, "500 K": 0.782, "600 K": 0.806}}, "dielectric_response": {"method": "Perturbation theory in r²SCAN+rVV10 by our DFT code, on a shifted 2×2×2 mesh, with the ions' part from the harmonic modes at Γ. One soft mode can dominate that part in a cell.", "known_error": "These weren't themselves checked against measurements. In 356 oxide cells both constants were a median 2% above those of a method in VASP, whose static constant erred by about 25% against measured oxides. That one was 1.6 to 1.8 times too high for five of nine films with much La or Zr, and only 0.4 to 0.6 of the four highest measured constants, those of Nb₂O₅, SrTa₂O₆, LaLuO₃ and a bismuth borate.", "electronic_dielectric_constant": 3.31, "static_dielectric_constant": 12.8, "mean_born_charges_e": {"La": 4.09, "O": -2.08, "Si": 3.34, "Zr": 4.8}}, "run_times": ["r²SCAN+rVV10 relaxation, perturbation theory with a field and Allen–Feldman sums in our DFT code (103 atoms): 511 s on 16 vCPUs (AMD EPYC)."]}